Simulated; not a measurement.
{"formula": "C3H3O3N2Br", "space_group": "P2_1/m", "property": "band gap", "method": {"name": "HSE06, without phonons or spin–orbit coupling, but for the values that name the coupling", "program": "dft", "known_error": "In our tests on crystals of molecules or rare-gas atoms, HSE06's gap was 2 to 4.6 eV narrower than our G₀W₀'s and 3.8 narrower than one measured band gap, though 0.3 above one edge of absorption."}, "notes": ["Coordinates of k are in the reciprocal axes of the conventional cell."], "values": {"band_gap_eV": 4.13, "gap_type": "direct", "valence_top_at": "zone-boundary point k = (0.5, 0, −0.5)", "conduction_bottom_at": "zone-boundary point k = (0.5, 0, −0.5)", "least_direct_gap_eV": 4.13, "band_gap_with_spin_orbit_eV": 4.13}, "structure": {"cell": {"a": 6.731, "b": 6.112, "c": 6.959, "beta": 106.7}, "sites": [["C", "2e", 0.0471, 0.25, 0.2123], ["C", "2e", 0.5998, 0.25, 0.7608], ["C", "2e", 0.7365, 0.25, 0.9587], ["H", "2e", 0.2109, 0.25, 0.2223], ["H", "4f", 0.0056, 0.1034, 0.2814], ["O", "2e", 0.2348, 0.25, 0.6601], ["O", "2e", 0.4271, 0.25, 0.9903], ["O", "2e", 0.9394, 0.25, 0.9994], ["N", "2e", 0.4079, 0.25, 0.7764], ["N", "2e", 0.6354, 0.25, 0.0938], ["Br", "2e", 0.6554, 0.25, 0.5166]], "relaxed_in": "r²SCAN+rVV10", "starting_structure": "a measured one from the Crystallography Open Database"}, "ground_state": {"method": "r²SCAN+rVV10", "program": "dft", "energy_above_hull_meV_per_atom": 672, "band_gap_eV": 3.26, "magnetic_order": "none"}, "notes_on_the_results": {"notes": ["Spin–orbit coupling doesn't change the gap in r²SCAN on this structure, and so is taken not to change HSE06's.", "The remaining notes are on the crystal's structure and ground state.", "Its volume ends 5% smaller than in the measured structure from which it began. The calculation leaves out thermal and zero-point expansion.", "The crystal's relaxation began in space group P2_1 with 24 atoms in the primitive cell, and ended within 0.03 Å of the higher symmetry of space group P2_1/m."]}, "run_times": {"this_property": ["HSE06 single point with band energies (24 atoms, 3×3×3 k-mesh, bands at 7 k-points): 35 s on 16 vCPUs (Intel Xeon).", "r²SCAN single point (24 atoms, 36 k-points): 11 s on 4 vCPUs (Intel Xeon).", "r²SCAN single point (24 atoms, 150 k-points): 11 s on 16 vCPUs (AMD EPYC).", "r²SCAN single point with band energies (24 atoms, 36 k-points, bands at 101 k-points): 29 s on 16 vCPUs (Intel Xeon).", "r²SCAN single point with band energies (24 atoms, 36 k-points, bands at 5 k-points): 11 s on 4 vCPUs (Intel Xeon).", "r²SCAN+SOC single point with band energies (24 atoms, 36 k-points, with a search for the band edges over many further k-points): 13 s on 16 vCPUs (AMD EPYC).", "Together these used 25 vCPU-minutes.", "Of these, the runs added for a study of the band edges with spin–orbit coupling (methods run: r²SCAN, r²SCAN+SOC) used 16 vCPU-minutes.", "A calculation may also rest on runs that weren't added for it."]}}